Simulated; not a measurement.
{"formula": "CsGeH3", "space_group": "Pnma", "property": "refractive index and optical absorption", "method": {"name": "r²SCAN by independent particles, moved to HSE06's gap, without excitons, local fields, phonons or spin–orbit coupling", "program": "dft", "known_error": "In our tests on 54 crystals with direct gaps over 1.2 eV, it missed the refractive index measured below the gap by 3% on average, while Abbe numbers were about a quarter too high, and absorption near the edge was often only half the measured."}, "notes": ["The onsets share the error of HSE06's gap. In our tests on 150 semiconductors to which it gave 1 to 4 eV, HSE06 missed the measured gap by 0.3 eV on average, and was up to about 1 eV too narrow in ionic ones.", "The remaining notes are on the crystal's structure and ground state.", "The gap in r²SCAN is typically 20 to 30% too narrow, by our tests."], "structure": {"cell": {"a": 9.658, "b": 5.963, "c": 7.529}, "sites": [["Cs", "4c", 0.1934, 0.25, 0.1575], ["Ge", "4c", 0.0459, 0.25, 0.6547], ["H", "4c", 0.3828, 0.25, 0.8112], ["H", "8d", 0.0696, 0.0574, 0.8002]], "relaxed_in": "r²SCAN", "starting_structure": "a guess, made by putting other elements into another crystal's structure, and relaxing or resizing it with learned potentials"}, "values": {"refractive_index_at_long_wavelengths": 1.83, "electronic_permittivity": 3.36, "refractive_index_at_589_nm": 1.91, "refractive_index_at_589_nm_by_polarisation": {"along a": 1.9, "along b": 1.92, "along c": 1.92}, "birefringence_at_long_wavelengths": 0.023, "birefringence_at_589_nm": 0.025, "abbe_number": 14, "onset_of_direct_absorption_at_1_per_μm_eV": 3.5, "onset_above_band_gap_eV": 0.09, "onset_of_direct_absorption_at_10_per_μm_eV": 3.86, "direct_absorption_at_589_nm_per_μm": 0, "efficiency_of_an_ideal_solar_cell_0.5_μm_thick_by_direct_absorption_percent": 1.2}, "ground_state": {"method": "r²SCAN", "program": "dft", "energy_above_hull_meV_per_atom": 0, "magnetic_order": "none"}, "notes_on_the_results": {"notes": ["Every transition is moved up by 0.44 eV, which makes the least direct gap 3.41 eV, as in HSE06. That is also its band gap.", "The transition across r²SCAN's least direct gap, at Γ, is forbidden or nearly so: its Kane energy 2|p|²/m is under 0.01 eV. The first transition at that point whose mean Kane energy is 1 eV or more lies 0.05 eV higher.", "Some polarisation reaches 1 per μm at 3.46 eV, and at 3.82 eV all of them do, a spread of 0.35 eV. By axis, it is first reached at 3.46 eV along a, 3.68 eV along b and 3.82 eV along c.", "Up to 10 eV, the mean ε₂, smoothed by 0.1 eV, has peaks of 4.6 at 4.6 eV and 4.7 at 6.8 eV."]}, "run_times": {"this_property": ["HSE06 single point with band energies (20 atoms, 24 k-points, bands at 1 k-point): 20 s on 16 vCPUs (Intel Xeon).", "r²SCAN single point with independent-particle optics (20 atoms, 54 k-points, 134 bands, k·p interpolation between the k-points): 76 s on 4 vCPUs (Intel Xeon).", "r²SCAN single point with independent-particle optics (20 atoms, 54 k-points, 1 k-point for the optics, 38 empty bands): 27 s on 4 vCPUs (Intel Xeon).", "Together these used 12 vCPU-minutes."]}}